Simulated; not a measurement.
{"material": "Fe(110) on SrO-ended SrTiO₃(001) (cubic perovskite structure)", "family": "metal films on oxides and halides", "design": {"metal": "Fe(110)", "substrate": "SrTiO3(001):SrO"}, "interface": "Fe(110) on SrO-ended SrTiO₃(001) (cubic perovskite structure)", "metal_structure": "bcc", "model": "A clean film on a clean face, at 0 K. It is strained to a common cell with at least six of its atoms to a layer, and never to a smaller one or a multiple of that, even where the two lattices match, so it usually meets the face at many different sites. The work of adhesion is the work to part them, or twice the metal's surface energy if that is less. The contact angle follows from it by the Young–Dupré equation.", "method": "r²SCAN+rVV10 with PAW at 450 eV, in the DFT code. The learned potential PET-MAD searched for the face's reconstruction and the film's placing, and DFT relaxed the lowest that it found, with the ceramic's lower half held and the film's outer layers rigid. There is no dipole correction. Each material's crystal and surface energy, and an insulator's band edges, were calculated once beforehand, and aren't among this design's timed runs.", "check_against_measurements": {"summary": "The work of adhesion was compared with published wetting, mostly read at second hand (Harding 1970, Ogino 1973, Li 1992, Gladkikh 2015, and others). Nearly all is of liquid drops, whose works were divided by 0.78, the median ratio of the liquids' measured tensions to the calculated surface energies. On 46 pairs, changes were 0.73 J/m² off, against 0.84 for predicting none, but changes of substrate alone were no better than predicting none, and Fe, Co and Ni on silica came out about 1 J/m² too low. So the least change is supported only for a change of metal. A single contact angle, fitted to all pairs, does better, at 0.60. Pairs that reacted in the laboratory were left out, though some are allowed here, such as Ti on MgO. The angle was not scored, and the height and the barrier are unchecked. Three pairs that were found later, on Y₂O₃ and BaTiO₃, were missed by 0.4 to 0.6 J/m², and leave those figures nearly as they are. Only 16 of the listed crystals were compared, so the rest are unchecked, as are films of Sb, Bi and compounds.", "properties": {"work of adhesion": {"bar": "missed, with an error in a change of 0.73 J/m² where at most 0.45 was allowed, and 73% of signs right where 80% were needed", "least_change_taken_as_resolved": "0.8 J/m²"}}, "failed": {"a work of adhesion's change between two substrates": "an error in a change of 0.68 J/m², against a bar of 0.45 and 0.60 for predicting no change"}}, "warnings": ["A barrier below about 1 eV may be no barrier at all, since r²SCAN's Fermi level stops near its own conduction edge, which lies up to 0.8 eV below HSE06's.", "PET-MAD has no spin and distorts iron films, so this placing is little better than random. A defect left in the film can lower the work by about 0.25 J/m².", "The pair was screened for reactions by a potential with no spin, which can miss this metal's.", "There is no Hubbard U, and no spin unless the metal is a magnet, so electrons that pass to the oxide's cations are poorly described."], "work_of_adhesion_J_per_m2": 1.13, "work_to_part_J_per_m2": 1.13, "work_to_part_before_sides_relax_J_per_m2": 1.92, "work_to_part_by_PET_MAD_J_per_m2": 0.9, "given_back_as_sides_relax_J_per_m2": {"film": 0.59, "ceramic": 0.2}, "contact_angle_degrees": 127, "metal_surface_energy_J_per_m2": 2.84, "ceramic_surface_energy_mean_of_both_faces_J_per_m2": 1.43, "first_layer_above_highest_ceramic_atom_angstrom": 2.38, "first_layer_to_nearest_ceramic_atom": {"Fe–Sr": {"least_angstrom": 3.02, "mean_angstrom": 3.17, "film_atoms": 8, "film_atoms_near_the_least": 8, "near_means_within_angstrom": 0.35}, "Fe–O": {"least_angstrom": 1.98, "mean_angstrom": 2.86, "film_atoms": 8, "film_atoms_near_the_least": 3, "near_means_within_angstrom": 0.35}, "Fe–Ti": {"least_angstrom": 3.98, "mean_angstrom": 4.66, "film_atoms": 8, "film_atoms_near_the_least": 3, "near_means_within_angstrom": 0.35}}, "in_the_top_angstrom_of_a_cell_of_the_bare_face": "1 O and 1 Sr", "area_angstrom2": 45.6, "film_principal_strains": [0.0239, -0.0347], "angle_as_laid_between_film_shortest_in_plane_bond_and_face_shortest_repeat_degrees": 11.3, "k_mesh": [5, 3, 1], "electron_barrier_with_HSE06_edges_eV": 0.29, "ceramic_HSE06_gap_on_its_mesh_eV": 3.36, "barrier_range_over_the_middle_atoms_eV": 0.15, "barrier_definition": "The bulk's HSE06 conduction edge, lined up on the electrostatic potential at the slab's middle atoms, less the slab's r²SCAN+rVV10 Fermi level. The range is the span of those atoms' line-ups. That span is between single sites of a thin, relaxed slab, and isn't the mean's error. In 173 test designs the innermost atoms alone moved the mean by at most about 0.25 eV.", "bulk_HSE06_and_r2SCAN_edges_seconds_on_16_CPUs": 19, "structure_relaxed_by_PET_MAD": {"cell_angstrom": [[3.897, 3.897, 0.0], [-7.794, 3.897, 0.0], [0.0, 0.0, 28.72]], "elements": ["Sr", "Sr", "Sr", "O", "O", "O", "Ti", "Ti", "Ti", "O", "O", "O", "O", "O", "O", "Sr", "Sr", "Sr", "O", "O", "O", "Ti", "Ti", "Ti", "O", "O", "O", "O", "O", "O", "Sr", "Sr", "Sr", "O", "O", "O", "Ti", "Ti", "Ti", "O", "O", "O", "O", "O", "O", "Fe", "Fe", "Fe", "Fe", "Fe", "Fe", "Fe", "Fe", "Fe", "Fe", "Fe", "Fe", "Fe", "Fe", "Fe", "Fe", "Fe", "Fe", "Fe", "Fe", "Fe", "Fe", "Fe", "Fe", "Fe", "Fe", "Fe", "Fe", "Fe", "Fe", "Fe", "Fe"], "positions_angstrom": [[-3.89, 3.91, 14.972], [-3.825, 7.761, 15.012], [-0.055, 3.929, 15.033], [-2.164, 2.01, 15.306], [-1.788, 5.972, 15.282], [1.999, 1.738, 15.324], [-1.967, 1.944, 13.349], [-1.927, 5.861, 13.292], [-5.847, 5.839, 13.352], [0.005, 5.838, 13.185], [-3.88, 5.862, 13.308], [-0.008, 1.94, 13.381], [-1.938, 3.907, 13.297], [-5.832, 3.899, 13.2], [1.944, 3.883, 13.389], [-3.893, 3.901, 11.28], [-0.004, 0.002, 11.289], [0.001, 3.889, 11.29], [-1.908, 1.926, 11.361], [-1.97, 5.828, 11.33], [1.935, 1.986, 11.364], [-1.949, 1.949, 9.406], [-1.949, 5.846, 9.406], [1.948, 1.949, 9.406], [-3.897, 1.949, 9.406], [-3.897, 5.846, 9.406], [0.0, 1.949, 9.406], [-1.949, 3.897, 9.406], [-5.846, 3.897, 9.406], [1.948, 3.897, 9.406], [-3.884, 3.912, 7.338], [0.014, 0.015, 7.338], [0.014, 3.912, 7.338], [-1.96, 1.939, 7.431], [-1.96, 5.836, 7.431], [1.937, 1.939, 7.431], [-1.901, 1.997, 5.595], [-1.901, 5.894, 5.595], [1.996, 1.997, 5.595], [-0.046, 5.808, 5.501], [-3.943, 5.808, 5.501], [-0.046, 1.911, 5.501], [-1.991, 3.857, 5.5], [-5.888, 3.857, 5.5], [1.906, 3.857, 5.5], [-5.679, 5.251, 17.303], [-3.154, 4.421, 17.728], [-3.784, 6.724, 17.736], [-0.313, 1.438, 17.73], [-0.786, 3.901, 17.805], [-5.459, 2.331, 17.272], [1.799, 3.659, 17.584], [-2.523, 2.082, 17.253], [-6.17, 3.722, 19.235], [-3.949, 2.939, 19.234], [-4.423, 5.399, 19.38], [-0.937, 0.093, 19.438], [-1.534, 2.532, 19.389], [-1.83, 5.186, 19.397], [1.113, 2.236, 19.332], [0.686, 4.677, 19.328], [-5.786, 5.056, 21.202], [-3.35, 4.569, 21.202], [-3.838, 7.004, 21.202], [-0.428, 1.646, 21.202], [-0.915, 4.082, 21.202], [-5.299, 2.62, 21.202], [1.521, 3.594, 21.202], [-2.863, 2.133, 21.202], [-6.76, 4.082, 23.22], [-4.325, 3.594, 23.22], [-4.812, 6.03, 23.22], [-1.402, 0.672, 23.22], [-1.889, 3.107, 23.22], [-2.376, 5.543, 23.22], [0.547, 2.62, 23.22], [0.06, 5.056, 23.22]]}, "structure_relaxed_by_DFT": {"cell_angstrom": [[3.897, 3.897, 0.0], [-7.794, 3.897, 0.0], [0.0, 0.0, 28.72]], "elements": ["Sr", "Sr", "Sr", "O", "O", "O", "Ti", "Ti", "Ti", "O", "O", "O", "O", "O", "O", "Sr", "Sr", "Sr", "O", "O", "O", "Ti", "Ti", "Ti", "O", "O", "O", "O", "O", "O", "Sr", "Sr", "Sr", "O", "O", "O", "Ti", "Ti", "Ti", "O", "O", "O", "O", "O", "O", "Fe", "Fe", "Fe", "Fe", "Fe", "Fe", "Fe", "Fe", "Fe", "Fe", "Fe", "Fe", "Fe", "Fe", "Fe", "Fe", "Fe", "Fe", "Fe", "Fe", "Fe", "Fe", "Fe", "Fe", "Fe", "Fe", "Fe", "Fe", "Fe", "Fe", "Fe", "Fe"], "positions_angstrom": [[-3.839, 3.946, 14.939], [-3.911, 7.756, 15.071], [-0.034, 3.87, 15.077], [-2.146, 1.976, 15.312], [-1.786, 6.0, 15.279], [1.981, 1.737, 15.314], [-1.964, 1.934, 13.313], [-1.911, 5.876, 13.276], [-5.854, 5.822, 13.318], [0.01, 5.861, 13.194], [-3.88, 5.876, 13.314], [-0.015, 1.908, 13.375], [-1.912, 3.909, 13.312], [-5.823, 3.9, 13.192], [1.913, 3.876, 13.379], [-3.889, 3.904, 11.27], [-0.0, -0.006, 11.29], [-0.002, 3.892, 11.291], [-1.912, 1.93, 11.361], [-1.969, 5.822, 11.33], [1.934, 1.984, 11.361], [-1.949, 1.949, 9.406], [-1.949, 5.846, 9.406], [1.948, 1.949, 9.406], [-3.897, 1.949, 9.406], [-3.897, 5.846, 9.406], [0.0, 1.949, 9.406], [-1.949, 3.897, 9.406], [-5.846, 3.897, 9.406], [1.948, 3.897, 9.406], [-3.884, 3.912, 7.338], [0.014, 0.015, 7.338], [0.014, 3.912, 7.338], [-1.96, 1.939, 7.431], [-1.96, 5.836, 7.431], [1.937, 1.939, 7.431], [-1.901, 1.997, 5.595], [-1.901, 5.894, 5.595], [1.996, 1.997, 5.595], [-0.046, 5.808, 5.501], [-3.943, 5.808, 5.501], [-0.046, 1.911, 5.501], [-1.991, 3.857, 5.5], [-5.888, 3.857, 5.5], [1.906, 3.857, 5.5], [-5.683, 5.183, 17.257], [-3.286, 4.453, 17.924], [-3.713, 6.91, 17.968], [-0.268, 1.568, 17.976], [-0.804, 4.032, 17.996], [-5.337, 2.42, 17.206], [1.65, 3.59, 17.97], [-2.559, 2.076, 17.246], [-6.522, 3.958, 19.817], [-4.166, 3.353, 19.784], [-4.625, 5.802, 19.839], [-1.16, 0.483, 19.929], [-1.737, 2.91, 19.843], [-2.152, 5.4, 19.818], [0.757, 2.47, 19.913], [0.31, 4.896, 19.867], [-5.539, 4.838, 21.907], [-3.104, 4.351, 21.907], [-3.591, 6.786, 21.907], [-0.181, 1.428, 21.907], [-0.668, 3.864, 21.907], [-5.052, 2.402, 21.907], [1.768, 3.377, 21.907], [-2.616, 1.915, 21.907], [-6.514, 3.864, 23.926], [-4.078, 3.377, 23.926], [-4.565, 5.812, 23.926], [-1.155, 0.454, 23.926], [-1.642, 2.889, 23.926], [-2.129, 5.325, 23.926], [0.793, 2.402, 23.926], [0.306, 4.838, 23.926]]}, "run_times": ["search of a film's placings with PET-MAD (77 atoms): 70 s on 16 vCPUs (AMD EPYC).", "r²SCAN+rVV10 relaxation of a slab, 5 runs (32 to 77 atoms): 56 to 1,405 s each on 16 vCPUs (AMD EPYC, Intel Xeon).", "r²SCAN+rVV10 levels of a slab (77 atoms): 228 s on 16 vCPUs (Intel Xeon)."]}